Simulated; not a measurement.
{"material": "amorphous CaGeO₃ on 4H-SiC", "family": "amorphous insulators on GaN and silicon carbide", "design": {"channel": "4H-SiC", "host": "Ca", "guest": "Ge", "share": 0.5, "nitrogen": 0}, "what": "one periodic stack of amorphous CaGeO₃ and 4H-SiC(0001), with two interfaces", "formula": "Ca21C120Ge21H24O75Si120", "method": "Quenched from the melt with the learned potential PET-MAD, and partly relaxed in r²SCAN with the channel's inner planes held. The barriers use this stack's line-up, HSE06 edges for the channel, and dielectric-dependent PBE0 edges for the vibrating glass. The channel is two mirrored halves, whose backs are capped with hydrogen and face each other across a gap.", "check_against_measurements": {"summary": "Barriers for holes were compared with 18 photoemission values from three groups, mostly of simple oxides on GaN. A change of insulator within one group's values was 0.63 eV off, against 1.03 eV for predicting no change, but among the metal oxides alone it was hardly better than predicting no change. Barriers for electrons failed the same check (1.6 eV off, no better than no change), and oxynitrides, the interface's own dipole and the other properties are unchecked.", "properties": {"barrier for holes": {"bar": "missed, with an error in a change of 0.63 eV, where 0.5 was allowed and predicting no change gives 1.03", "least_change_taken_as_resolved": "0.65 eV"}}, "failed": {"barrier for electrons": "an error in a change of 1.63 eV, against a bar of 0.50 and 1.60 for predicting no change"}}, "known_limit": "Against 12 measured cases on GaN and SiC, ten of this method's conduction edges were within about 0.8 eV, as often high as low. MgO's was about 3 eV too low, and that of an oxide of Al and Ti 1.5 eV too high. So a change in the barrier for electrons between insulators was no better than predicting none.", "caveats": ["By our own rule, a cell is partly crystallised if its cations' strongest Bragg peak is over half a perfect crystal's. Glassy ones have 0.15 to 0.4 of it, and some lie between.", "The hybrid's gaps of these glasses can miss those of real films by about 2 eV either way. Silica's is 9.9 eV against a measured 8.9 (Afanas'ev and Stesmans, 2000), and MgO's barriers on GaN are 2.3 eV for holes and 0.1 for electrons, against a measured 1.2 and 2.8 (Supardan and colleagues, 2019)."], "quench_ps": 13.8, "partly_crystallised": false, "strongest_bragg_peak_of_the_cations": 0.164, "barriers_ev": {"electrons": 1.209, "holes": 1.713}, "r2scan_gap_at_one_k_point_ev": 0.1, "largest_force_left_ev_angstrom": 0.193, "structure_from_learned_potential": {"lattice_angstrom": [[9.228, 5.328, 0.0], [-9.228, 5.328, 0.0], [0.0, 0.0, 47.348]], "sites_fractional": [["Si", 0.0022, 0.5059, 0.5812], ["Si", 0.1707, 0.8391, 0.5791], ["Si", 0.0009, 0.0053, 0.5782], ["Si", 0.1678, 0.3341, 0.581], ["Si", 0.3372, 0.6742, 0.5794], ["Si", 0.3371, 0.1705, 0.5807], ["Si", 0.5027, 0.5002, 0.5812], ["Si", 0.6692, 0.8394, 0.5777], ["Si", 0.4982, 0.0003, 0.5781], ["Si", 0.6728, 0.3373, 0.58], ["Si", 0.8332, 0.6718, 0.5809], ["Si", 0.8334, 0.1692, 0.576], ["C", 0.1688, 0.671, 0.5656], ["C", 0.3344, 0.0034, 0.5649], ["C", 0.1692, 0.1698, 0.5657], ["C", 0.3346, 0.503, 0.567], ["C", 0.5023, 0.8364, 0.5645], ["C", 0.5032, 0.3355, 0.5658], ["C", 0.667, 0.6704, 0.5659], ["C", 0.8352, 0.0019, 0.5631], ["C", 0.6656, 0.1667, 0.5649], ["C", 0.8371, 0.5063, 0.566], ["C", 0.0026, 0.8379, 0.5662], ["C", 0.0021, 0.3379, 0.5661], ["Si", 0.1666, 0.6672, 0.5262], ["Si", 0.3333, 0.0007, 0.5258], ["Si", 0.1676, 0.1675, 0.5262], ["Si", 0.3335, 0.5002, 0.5269], ["Si", 0.5001, 0.8333, 0.5255], ["Si", 0.5004, 0.3338, 0.5266], ["Si", 0.6664, 0.6666, 0.5264], ["Si", 0.8337, 0.0001, 0.5247], ["Si", 0.6662, 0.1666, 0.5256], ["Si", 0.834, 0.5014, 0.5266], ["Si", 0.0004, 0.8338, 0.5263], ["Si", 0.0006, 0.3345, 0.5262], ["C", 0.1667, 0.5, 0.5124], ["C", 0.3333, 0.8333, 0.5124], ["C", 0.1667, 1.0, 0.5124], ["C", 0.3333, 0.3333, 0.5124], ["C", 0.5, 0.6667, 0.5124], ["C", 0.5, 0.1667, 0.5124], ["C", 0.6667, 0.5, 0.5124], ["C", 0.8333, 0.8333, 0.5124], ["C", 0.6667, 1.0, 0.5124], ["C", 0.8333, 0.3333, 0.5124], ["C", 0.0, 0.6667, 0.5124], ["C", 0.0, 0.1667, 0.5124], ["Si", 0.1667, 0.5, 0.4724], ["Si", 0.3333, 0.8333, 0.4724], ["Si", 0.1667, 1.0, 0.4724], ["Si", 0.3333, 0.3333, 0.4724], ["Si", 0.5, 0.6667, 0.4724], ["Si", 0.5, 0.1667, 0.4724], ["Si", 0.6667, 0.5, 0.4724], ["Si", 0.8333, 0.8333, 0.4724], ["Si", 0.6667, 1.0, 0.4724], ["Si", 0.8333, 0.3333, 0.4724], ["Si", 0.0, 0.6667, 0.4724], ["Si", 0.0, 0.1667, 0.4724], ["C", 0.1667, 0.6667, 0.4591], ["C", 0.3333, 0.0, 0.4591], ["C", 0.1667, 0.1667, 0.4591], ["C", 0.3333, 0.5, 0.4591], ["C", 0.5, 0.8333, 0.4591], ["C", 0.5, 0.3333, 0.4591], ["C", 0.6667, 0.6667, 0.4591], ["C", 0.8333, 0.0, 0.4591], ["C", 0.6667, 0.1667, 0.4591], ["C", 0.8333, 0.5, 0.4591], ["C", 0.0, 0.8333, 0.4591], ["C", 0.0, 0.3333, 0.4591], ["Si", 0.1667, 0.6667, 0.4192], ["Si", 0.3333, 0.0, 0.4192], ["Si", 0.1667, 0.1667, 0.4192], ["Si", 0.3333, 0.5, 0.4192], ["Si", 0.5, 0.8333, 0.4192], ["Si", 0.5, 0.3333, 0.4192], ["Si", 0.6667, 0.6667, 0.4192], ["Si", 0.8333, 0.0, 0.4192], ["Si", 0.6667, 0.1667, 0.4192], ["Si", 0.8333, 0.5, 0.4192], ["Si", 0.0, 0.8333, 0.4192], ["Si", 0.0, 0.3333, 0.4192], ["C", 1.0, 0.5, 0.4061], ["C", 0.1667, 0.8333, 0.4061], ["C", 0.0, 0.0, 0.4061], ["C", 0.1667, 0.3333, 0.4061], ["C", 0.3333, 0.6667, 0.4061], ["C", 0.3333, 0.1667, 0.4061], ["C", 0.5, 0.5, 0.4061], ["C", 0.6667, 0.8333, 0.4061], ["C", 0.5, 1.0, 0.4061], ["C", 0.6667, 0.3333, 0.4061], ["C", 0.8333, 0.6667, 0.4061], ["C", 0.8333, 0.1667, 0.4061], ["Si", 1.0, 0.5, 0.3661], ["Si", 0.1667, 0.8333, 0.3661], ["Si", 0.0, 0.0, 0.3661], ["Si", 0.1667, 0.3333, 0.3661], ["Si", 0.3333, 0.6667, 0.3661], ["Si", 0.3333, 0.1667, 0.3661], ["Si", 0.5, 0.5, 0.3661], ["Si", 0.6667, 0.8333, 0.3661], ["Si", 0.5, 1.0, 0.3661], ["Si", 0.6667, 0.3333, 0.3661], ["Si", 0.8333, 0.6667, 0.3661], ["Si", 0.8333, 0.1667, 0.3661], ["C", 0.1667, 0.6667, 0.3527], ["C", 0.3333, 0.0, 0.3527], ["C", 0.1667, 0.1667, 0.3527], ["C", 0.3333, 0.5, 0.3527], ["C", 0.5, 0.8333, 0.3527], ["C", 0.5, 0.3333, 0.3527], ["C", 0.6667, 0.6667, 0.3527], ["C", 0.8333, 0.0, 0.3527], ["C", 0.6667, 0.1667, 0.3527], ["C", 0.8333, 0.5, 0.3527], ["C", 0.0, 0.8333, 0.3527], ["C", 0.0, 0.3333, 0.3527], ["H", 0.1667, 0.6667, 0.3302], ["H", 0.3333, 0.0, 0.3302], ["H", 0.1667, 0.1667, 0.3302], ["H", 0.3333, 0.5, 0.3302], ["H", 0.5, 0.8333, 0.3302], ["H", 0.5, 0.3333, 0.3302], ["H", 0.6667, 0.6667, 0.3302], ["H", 0.8333, 0.0, 0.3302], ["H", 0.6667, 0.1667, 0.3302], ["H", 0.8333, 0.5, 0.3302], ["H", 0.0, 0.8333, 0.3302], ["H", 0.0, 0.3333, 0.3302], ["Si", 0.0037, 0.5049, 0.0003], ["Si", 0.1648, 0.8311, 0.9989], ["Si", 0.999, 0.9995, 0.0021], ["Si", 0.1638, 0.3356, 0.0015], ["Si", 0.3314, 0.6683, 0.9988], ["Si", 0.3251, 0.1686, 0.9984], ["Si", 0.502, 0.5029, 0.9999], ["Si", 0.6694, 0.8389, 0.0002], ["Si", 0.4976, 0.0046, 0.998], ["Si", 0.6683, 0.3343, 0.0001], ["Si", 0.8333, 0.6676, 0.0], ["Si", 0.8343, 0.1631, 0.9996], ["C", 0.1689, 0.6695, 0.0138], ["C", 0.33, 0.0025, 0.0116], ["C", 0.1644, 0.1686, 0.0142], ["C", 0.3348, 0.5031, 0.0125], ["C", 0.4987, 0.8363, 0.0117], ["C", 0.4983, 0.3327, 0.0122], ["C", 0.6671, 0.6694, 0.0132], ["C", 0.8339, 0.0009, 0.0146], ["C", 0.6674, 0.1668, 0.012], ["C", 0.8338, 0.5014, 0.0134], ["C", 0.0001, 0.8322, 0.0131], ["C", 0.9967, 0.334, 0.0134], ["Si", 0.1674, 0.6675, 0.0532], ["Si", 0.3327, 0.0005, 0.0523], ["Si", 0.1666, 0.1671, 0.0536], ["Si", 0.334, 0.5011, 0.0529], ["Si", 0.4994, 0.8339, 0.0524], ["Si", 0.4994, 0.3329, 0.0527], ["Si", 0.6668, 0.6672, 0.0531], ["Si", 0.8334, 0.0003, 0.0538], ["Si", 0.6668, 0.1665, 0.0527], ["Si", 0.8334, 0.5002, 0.0532], ["Si", 0.0001, 0.8325, 0.0532], ["Si", 0.9989, 0.3332, 0.0532], ["C", 0.1667, 0.5, 0.0664], ["C", 0.3333, 0.8333, 0.0664], ["C", 0.1667, 1.0, 0.0664], ["C", 0.3333, 0.3333, 0.0664], ["C", 0.5, 0.6667, 0.0664], ["C", 0.5, 0.1667, 0.0664], ["C", 0.6667, 0.5, 0.0664], ["C", 0.8333, 0.8333, 0.0664], ["C", 0.6667, 1.0, 0.0664], ["C", 0.8333, 0.3333, 0.0664], ["C", 0.0, 0.6667, 0.0664], ["C", 0.0, 0.1667, 0.0664], ["Si", 0.1667, 0.5, 0.1064], ["Si", 0.3333, 0.8333, 0.1064], ["Si", 0.1667, 1.0, 0.1064], ["Si", 0.3333, 0.3333, 0.1064], ["Si", 0.5, 0.6667, 0.1064], ["Si", 0.5, 0.1667, 0.1064], ["Si", 0.6667, 0.5, 0.1064], ["Si", 0.8333, 0.8333, 0.1064], ["Si", 0.6667, 1.0, 0.1064], ["Si", 0.8333, 0.3333, 0.1064], ["Si", 0.0, 0.6667, 0.1064], ["Si", 0.0, 0.1667, 0.1064], ["C", 0.1667, 0.6667, 0.1197], ["C", 0.3333, 0.0, 0.1197], ["C", 0.1667, 0.1667, 0.1197], ["C", 0.3333, 0.5, 0.1197], ["C", 0.5, 0.8333, 0.1197], ["C", 0.5, 0.3333, 0.1197], ["C", 0.6667, 0.6667, 0.1197], ["C", 0.8333, 0.0, 0.1197], ["C", 0.6667, 0.1667, 0.1197], ["C", 0.8333, 0.5, 0.1197], ["C", 0.0, 0.8333, 0.1197], ["C", 0.0, 0.3333, 0.1197], ["Si", 0.1667, 0.6667, 0.1595], ["Si", 0.3333, 0.0, 0.1595], ["Si", 0.1667, 0.1667, 0.1595], ["Si", 0.3333, 0.5, 0.1595], ["Si", 0.5, 0.8333, 0.1595], ["Si", 0.5, 0.3333, 0.1595], ["Si", 0.6667, 0.6667, 0.1595], ["Si", 0.8333, 0.0, 0.1595], ["Si", 0.6667, 0.1667, 0.1595], ["Si", 0.8333, 0.5, 0.1595], ["Si", 0.0, 0.8333, 0.1595], ["Si", 0.0, 0.3333, 0.1595], ["C", 1.0, 0.5, 0.1727], ["C", 0.1667, 0.8333, 0.1727], ["C", 0.0, 0.0, 0.1727], ["C", 0.1667, 0.3333, 0.1727], ["C", 0.3333, 0.6667, 0.1727], ["C", 0.3333, 0.1667, 0.1727], ["C", 0.5, 0.5, 0.1727], ["C", 0.6667, 0.8333, 0.1727], ["C", 0.5, 1.0, 0.1727], ["C", 0.6667, 0.3333, 0.1727], ["C", 0.8333, 0.6667, 0.1727], ["C", 0.8333, 0.1667, 0.1727], ["Si", 1.0, 0.5, 0.2127], ["Si", 0.1667, 0.8333, 0.2127], ["Si", 0.0, 0.0, 0.2127], ["Si", 0.1667, 0.3333, 0.2127], ["Si", 0.3333, 0.6667, 0.2127], ["Si", 0.3333, 0.1667, 0.2127], ["Si", 0.5, 0.5, 0.2127], ["Si", 0.6667, 0.8333, 0.2127], ["Si", 0.5, 1.0, 0.2127], ["Si", 0.6667, 0.3333, 0.2127], ["Si", 0.8333, 0.6667, 0.2127], ["Si", 0.8333, 0.1667, 0.2127], ["C", 0.1667, 0.6667, 0.226], ["C", 0.3333, 0.0, 0.226], ["C", 0.1667, 0.1667, 0.226], ["C", 0.3333, 0.5, 0.226], ["C", 0.5, 0.8333, 0.226], ["C", 0.5, 0.3333, 0.226], ["C", 0.6667, 0.6667, 0.226], ["C", 0.8333, 0.0, 0.226], ["C", 0.6667, 0.1667, 0.226], ["C", 0.8333, 0.5, 0.226], ["C", 0.0, 0.8333, 0.226], ["C", 0.0, 0.3333, 0.226], ["H", 0.1667, 0.6667, 0.2486], ["H", 0.3333, 0.0, 0.2486], ["H", 0.1667, 0.1667, 0.2486], ["H", 0.3333, 0.5, 0.2486], ["H", 0.5, 0.8333, 0.2486], ["H", 0.5, 0.3333, 0.2486], ["H", 0.6667, 0.6667, 0.2486], ["H", 0.8333, 0.0, 0.2486], ["H", 0.6667, 0.1667, 0.2486], ["H", 0.8333, 0.5, 0.2486], ["H", 0.0, 0.8333, 0.2486], ["H", 0.0, 0.3333, 0.2486], ["O", 0.181, 0.8477, 0.6139], ["Ge", 0.3827, 0.0409, 0.6953], ["O", 0.2023, 0.1731, 0.8704], ["O", 0.0194, 0.1511, 0.9253], ["O", 0.4797, 0.7376, 0.7403], ["O", 0.0325, 0.8675, 0.8698], ["O", 0.1182, 0.7013, 0.8381], ["O", 0.6912, 0.3293, 0.6127], ["O", 0.3278, 0.3149, 0.7848], ["O", 0.5114, 0.2477, 0.8214], ["O", 0.9833, 0.7492, 0.6956], ["O", 0.822, 0.2933, 0.8891], ["O", 0.9554, 0.9881, 0.6803], ["Ca", 0.3839, 0.5474, 0.7896], ["O", 0.9025, 0.7699, 0.8139], ["Ge", 0.8614, 0.9988, 0.9456], ["O", 0.524, 0.2038, 0.7078], ["O", 0.3468, 0.6993, 0.6134], ["Ca", 0.4702, 0.3019, 0.7465], ["O", 0.6034, 0.5827, 0.7683], ["O", 0.1559, 0.3369, 0.9672], ["Ge", 0.1868, 0.6906, 0.9434], ["O", 0.4275, 0.1329, 0.9084], ["O", 0.4873, 0.9874, 0.6121], ["Ge", 0.3423, 0.1775, 0.8016], ["Ge", 0.8033, 0.0176, 0.6831], ["Ca", 0.9796, 0.6643, 0.6446], ["Ge", 0.5749, 0.6473, 0.7369], ["O", 0.8358, 0.6884, 0.6143], ["O", 0.3077, 0.3557, 0.9207], ["O", 0.4031, 0.5844, 0.6704], ["Ca", 0.0297, 0.495, 0.8689], ["Ca", 0.8031, 0.5604, 0.7774], ["O", 0.3423, 0.7503, 0.7986], ["Ca", 0.5684, 0.8946, 0.8337], ["O", 0.3494, 0.9055, 0.7191], ["O", 0.364, 0.3066, 0.6695], ["Ge", 0.3408, 0.4255, 0.69], ["O", 0.344, 0.0743, 0.7722], ["Ca", 0.1945, 0.5098, 0.643], ["O", 0.4962, 0.0215, 0.964], ["Ge", 0.9605, 0.3071, 0.7969], ["O", 0.8402, 0.1468, 0.9647], ["Ca", 0.9276, 0.3417, 0.9338], ["O", 0.6877, 0.8607, 0.9662], ["O", 0.783, 0.03, 0.8604], ["Ge", 0.4451, 0.5949, 0.8607], ["Ca", 0.294, 0.0208, 0.8666], ["O", 0.9788, 0.0196, 0.6124], ["Ge", 0.7967, 0.6163, 0.7024], ["O", 0.9433, 0.321, 0.7606], ["Ca", 0.5446, 0.7735, 0.9252], ["O", 0.3227, 0.6684, 0.9636], ["O", 0.4326, 0.0077, 0.6614], ["Ge", 0.6418, 0.2186, 0.8022], ["O", 0.8228, 0.6553, 0.9651], ["O", 0.2299, 0.7298, 0.6593], ["O", 0.6298, 0.0265, 0.915], ["O", 0.7311, 0.7302, 0.7155], ["Ca", 0.9026, 0.7334, 0.9087], ["O", 0.0737, 0.5917, 0.9149], ["O", 0.6027, 0.0439, 0.7961], ["O", 0.6566, 0.3109, 0.7706], ["Ge", 0.0456, 0.932, 0.7043], ["Ca", 0.1655, 0.1495, 0.6461], ["O", 0.8181, 0.1169, 0.7127], ["Ca", 0.9946, 0.0488, 0.8449], ["O", 0.8616, 0.135, 0.6528], ["O", 0.5187, 0.5076, 0.9648], ["O", 0.1587, 0.3248, 0.6148], ["O", 0.0172, 0.5167, 0.6148], ["Ca", 0.0349, 0.2077, 0.735], ["O", 0.7356, 0.5525, 0.6687], ["Ge", 0.6678, 0.4975, 0.9504], ["O", 0.6436, 0.8686, 0.674], ["Ca", 0.6309, 0.6808, 0.6455], ["O", 0.5546, 0.0839, 0.8605], ["O", 0.7991, 0.8712, 0.9188], ["O", 0.2132, 0.0295, 0.687], ["O", 0.4751, 0.4493, 0.8719], ["Ge", 0.8325, 0.0642, 0.6191], ["Ca", 0.7568, 0.2785, 0.7298], ["Ge", 0.463, 0.0175, 0.9272], ["O", 0.6752, 0.3469, 0.9649], ["O", 0.1194, 0.4751, 0.8084], ["Ca", 0.5414, 0.3171, 0.6443], ["O", 0.0226, 0.5195, 0.9663], ["Ca", 0.0855, 0.9154, 0.7805], ["O", 0.504, 0.7501, 0.8795], ["Ge", 0.704, 0.1067, 0.8804], ["O", 0.689, 0.8736, 0.6122], ["O", 0.9828, 0.1646, 0.8057], ["Ge", 0.1863, 0.2245, 0.9445], ["Ge", 0.9629, 0.7292, 0.8444], ["O", 0.4522, 0.4731, 0.7209], ["O", 0.7869, 0.5028, 0.7289], ["O", 0.5124, 0.5002, 0.6147], ["Ge", 0.2913, 0.3398, 0.8842], ["O", 0.9992, 0.9984, 0.9675], ["O", 0.2992, 0.1737, 0.9638], ["Ge", 0.1571, 0.658, 0.8036], ["O", 0.0448, 0.9907, 0.738], ["O", 0.3351, 0.8309, 0.9209], ["Ca", 0.4286, 0.9126, 0.763], ["O", 0.2007, 0.0439, 0.8213], ["Ge", 0.3373, 0.8634, 0.6342], ["Ca", 0.6402, 0.3629, 0.8762], ["O", 0.2494, 0.471, 0.8691], ["O", 0.1595, 0.3526, 0.6986], ["O", 0.6959, 0.5121, 0.9152], ["O", 0.5058, 0.6473, 0.8272], ["O", 0.0602, 0.6889, 0.7781], ["O", 0.1569, 0.8154, 0.9641], ["Ca", 0.4202, 0.7767, 0.6933], ["O", 0.8228, 0.3298, 0.8159], ["O", 0.3348, 0.1679, 0.6143], ["O", 0.8545, 0.5718, 0.8641]]}, "structure_after_r2scan": {"lattice_angstrom": [[9.228, 5.328, 0.0], [-9.228, 5.328, 0.0], [0.0, 0.0, 47.348]], "sites_fractional": [["Si", 0.0049, 0.5032, 0.5813], ["Si", 0.1709, 0.8371, 0.5799], ["Si", 0.0016, 0.0032, 0.5787], ["Si", 0.169, 0.3321, 0.5812], ["Si", 0.3386, 0.6736, 0.5796], ["Si", 0.3369, 0.169, 0.5813], ["Si", 0.5024, 0.502, 0.5811], ["Si", 0.6702, 0.8369, 0.5782], ["Si", 0.4992, 0.9998, 0.5791], ["Si", 0.6732, 0.3379, 0.5803], ["Si", 0.8345, 0.67, 0.5815], ["Si", 0.8335, 0.166, 0.5769], ["C", 0.1682, 0.6681, 0.5658], ["C", 0.3338, 0.0003, 0.5654], ["C", 0.1686, 0.1668, 0.5658], ["C", 0.3315, 0.5007, 0.5666], ["C", 0.5025, 0.8347, 0.5649], ["C", 0.5009, 0.3333, 0.5662], ["C", 0.6664, 0.6671, 0.566], ["C", 0.8349, 0.9987, 0.5633], ["C", 0.6652, 0.1646, 0.5655], ["C", 0.8366, 0.5031, 0.5661], ["C", 0.0018, 0.8345, 0.5668], ["C", 0.0012, 0.3342, 0.5661], ["Si", 0.1671, 0.6673, 0.5262], ["Si", 0.3336, 0.0008, 0.5259], ["Si", 0.1679, 0.1674, 0.5262], ["Si", 0.3336, 0.5004, 0.5265], ["Si", 0.5008, 0.8339, 0.5256], ["Si", 0.5006, 0.3339, 0.5265], ["Si", 0.6671, 0.6669, 0.5263], ["Si", 0.834, 0.0, 0.5248], ["Si", 0.6664, 0.1668, 0.5258], ["Si", 0.8348, 0.5016, 0.5265], ["Si", 0.0008, 0.8338, 0.5264], ["Si", 0.0009, 0.3342, 0.5261], ["C", 0.1667, 0.5, 0.5124], ["C", 0.3333, 0.8333, 0.5124], ["C", 0.1667, 1.0, 0.5124], ["C", 0.3333, 0.3333, 0.5124], ["C", 0.5, 0.6667, 0.5124], ["C", 0.5, 0.1667, 0.5124], ["C", 0.6667, 0.5, 0.5124], ["C", 0.8333, 0.8333, 0.5124], ["C", 0.6667, 1.0, 0.5124], ["C", 0.8333, 0.3333, 0.5124], ["C", 0.0, 0.6667, 0.5124], ["C", 0.0, 0.1667, 0.5124], ["Si", 0.1667, 0.5, 0.4724], ["Si", 0.3333, 0.8333, 0.4724], ["Si", 0.1667, 1.0, 0.4724], ["Si", 0.3333, 0.3333, 0.4724], ["Si", 0.5, 0.6667, 0.4724], ["Si", 0.5, 0.1667, 0.4724], ["Si", 0.6667, 0.5, 0.4724], ["Si", 0.8333, 0.8333, 0.4724], ["Si", 0.6667, 1.0, 0.4724], ["Si", 0.8333, 0.3333, 0.4724], ["Si", 0.0, 0.6667, 0.4724], ["Si", 0.0, 0.1667, 0.4724], ["C", 0.1667, 0.6667, 0.4591], ["C", 0.3333, 0.0, 0.4591], ["C", 0.1667, 0.1667, 0.4591], ["C", 0.3333, 0.5, 0.4591], ["C", 0.5, 0.8333, 0.4591], ["C", 0.5, 0.3333, 0.4591], ["C", 0.6667, 0.6667, 0.4591], ["C", 0.8333, 0.0, 0.4591], ["C", 0.6667, 0.1667, 0.4591], ["C", 0.8333, 0.5, 0.4591], ["C", 0.0, 0.8333, 0.4591], ["C", 0.0, 0.3333, 0.4591], ["Si", 0.1667, 0.6667, 0.4192], ["Si", 0.3333, 0.0, 0.4192], ["Si", 0.1667, 0.1667, 0.4192], ["Si", 0.3333, 0.5, 0.4192], ["Si", 0.5, 0.8333, 0.4192], ["Si", 0.5, 0.3333, 0.4192], ["Si", 0.6667, 0.6667, 0.4192], ["Si", 0.8333, 0.0, 0.4192], ["Si", 0.6667, 0.1667, 0.4192], ["Si", 0.8333, 0.5, 0.4192], ["Si", 0.0, 0.8333, 0.4192], ["Si", 0.0, 0.3333, 0.4192], ["C", 1.0, 0.5, 0.4061], ["C", 0.1667, 0.8333, 0.4061], ["C", 0.0, 0.0, 0.4061], ["C", 0.1667, 0.3333, 0.4061], ["C", 0.3333, 0.6667, 0.4061], ["C", 0.3333, 0.1667, 0.4061], ["C", 0.5, 0.5, 0.4061], ["C", 0.6667, 0.8333, 0.4061], ["C", 0.5, 1.0, 0.4061], ["C", 0.6667, 0.3333, 0.4061], ["C", 0.8333, 0.6667, 0.4061], ["C", 0.8333, 0.1667, 0.4061], ["Si", 1.0, 0.5, 0.3661], ["Si", 0.1667, 0.8333, 0.3661], ["Si", 0.0, 0.0, 0.3661], ["Si", 0.1667, 0.3333, 0.3661], ["Si", 0.3333, 0.6667, 0.3661], ["Si", 0.3333, 0.1667, 0.3661], ["Si", 0.5, 0.5, 0.3661], ["Si", 0.6667, 0.8333, 0.3661], ["Si", 0.5, 1.0, 0.3661], ["Si", 0.6667, 0.3333, 0.3661], ["Si", 0.8333, 0.6667, 0.3661], ["Si", 0.8333, 0.1667, 0.3661], ["C", 0.1667, 0.6667, 0.3527], ["C", 0.3333, 0.0, 0.3527], ["C", 0.1667, 0.1667, 0.3527], ["C", 0.3333, 0.5, 0.3527], ["C", 0.5, 0.8333, 0.3527], ["C", 0.5, 0.3333, 0.3527], ["C", 0.6667, 0.6667, 0.3527], ["C", 0.8333, 0.0, 0.3527], ["C", 0.6667, 0.1667, 0.3527], ["C", 0.8333, 0.5, 0.3527], ["C", 0.0, 0.8333, 0.3527], ["C", 0.0, 0.3333, 0.3527], ["H", 0.1667, 0.6667, 0.3302], ["H", 0.3333, 0.0, 0.3302], ["H", 0.1667, 0.1667, 0.3302], ["H", 0.3333, 0.5, 0.3302], ["H", 0.5, 0.8333, 0.3302], ["H", 0.5, 0.3333, 0.3302], ["H", 0.6667, 0.6667, 0.3302], ["H", 0.8333, 0.0, 0.3302], ["H", 0.6667, 0.1667, 0.3302], ["H", 0.8333, 0.5, 0.3302], ["H", 0.0, 0.8333, 0.3302], ["H", 0.0, 0.3333, 0.3302], ["Si", 0.0021, 0.5015, 0.0003], ["Si", 0.1631, 0.8281, 0.9987], ["Si", 0.9984, 0.9991, 0.002], ["Si", 0.1623, 0.3328, 0.0014], ["Si", 0.3303, 0.6665, 0.9988], ["Si", 0.3239, 0.1645, 0.9988], ["Si", 0.5006, 0.5005, 0.9997], ["Si", 0.6685, 0.8364, 0.0007], ["Si", 0.4972, 0.0009, 0.9986], ["Si", 0.6663, 0.3313, 0.0005], ["Si", 0.8315, 0.6641, 0.0001], ["Si", 0.832, 0.161, 0.9997], ["C", 0.1674, 0.6671, 0.0138], ["C", 0.3292, 0.9991, 0.0117], ["C", 0.1636, 0.1666, 0.0144], ["C", 0.3333, 0.5008, 0.0122], ["C", 0.498, 0.8333, 0.0121], ["C", 0.4966, 0.3306, 0.0122], ["C", 0.6657, 0.6667, 0.0133], ["C", 0.833, 0.999, 0.0147], ["C", 0.6657, 0.1646, 0.0125], ["C", 0.8327, 0.4987, 0.0135], ["C", 0.9986, 0.8309, 0.0127], ["C", 0.9957, 0.3315, 0.0135], ["Si", 0.1673, 0.6672, 0.0531], ["Si", 0.3324, 0.9997, 0.0523], ["Si", 0.1664, 0.1667, 0.0536], ["Si", 0.3339, 0.5008, 0.0527], ["Si", 0.4992, 0.8332, 0.0525], ["Si", 0.499, 0.3326, 0.0527], ["Si", 0.6666, 0.6667, 0.0531], ["Si", 0.8334, 0.0002, 0.0537], ["Si", 0.6667, 0.1664, 0.0527], ["Si", 0.8335, 0.4998, 0.0531], ["Si", 0.9998, 0.8324, 0.0529], ["Si", 0.9987, 0.3327, 0.0531], ["C", 0.1667, 0.5, 0.0664], ["C", 0.3333, 0.8333, 0.0664], ["C", 0.1667, 1.0, 0.0664], ["C", 0.3333, 0.3333, 0.0664], ["C", 0.5, 0.6667, 0.0664], ["C", 0.5, 0.1667, 0.0664], ["C", 0.6667, 0.5, 0.0664], ["C", 0.8333, 0.8333, 0.0664], ["C", 0.6667, 1.0, 0.0664], ["C", 0.8333, 0.3333, 0.0664], ["C", 0.0, 0.6667, 0.0664], ["C", 0.0, 0.1667, 0.0664], ["Si", 0.1667, 0.5, 0.1064], ["Si", 0.3333, 0.8333, 0.1064], ["Si", 0.1667, 1.0, 0.1064], ["Si", 0.3333, 0.3333, 0.1064], ["Si", 0.5, 0.6667, 0.1064], ["Si", 0.5, 0.1667, 0.1064], ["Si", 0.6667, 0.5, 0.1064], ["Si", 0.8333, 0.8333, 0.1064], ["Si", 0.6667, 1.0, 0.1064], ["Si", 0.8333, 0.3333, 0.1064], ["Si", 0.0, 0.6667, 0.1064], ["Si", 0.0, 0.1667, 0.1064], ["C", 0.1667, 0.6667, 0.1197], ["C", 0.3333, 0.0, 0.1197], ["C", 0.1667, 0.1667, 0.1197], ["C", 0.3333, 0.5, 0.1197], ["C", 0.5, 0.8333, 0.1197], ["C", 0.5, 0.3333, 0.1197], ["C", 0.6667, 0.6667, 0.1197], ["C", 0.8333, 0.0, 0.1197], ["C", 0.6667, 0.1667, 0.1197], ["C", 0.8333, 0.5, 0.1197], ["C", 0.0, 0.8333, 0.1197], ["C", 0.0, 0.3333, 0.1197], ["Si", 0.1667, 0.6667, 0.1595], ["Si", 0.3333, 0.0, 0.1595], ["Si", 0.1667, 0.1667, 0.1595], ["Si", 0.3333, 0.5, 0.1595], ["Si", 0.5, 0.8333, 0.1595], ["Si", 0.5, 0.3333, 0.1595], ["Si", 0.6667, 0.6667, 0.1595], ["Si", 0.8333, 0.0, 0.1595], ["Si", 0.6667, 0.1667, 0.1595], ["Si", 0.8333, 0.5, 0.1595], ["Si", 0.0, 0.8333, 0.1595], ["Si", 0.0, 0.3333, 0.1595], ["C", 1.0, 0.5, 0.1727], ["C", 0.1667, 0.8333, 0.1727], ["C", 0.0, 0.0, 0.1727], ["C", 0.1667, 0.3333, 0.1727], ["C", 0.3333, 0.6667, 0.1727], ["C", 0.3333, 0.1667, 0.1727], ["C", 0.5, 0.5, 0.1727], ["C", 0.6667, 0.8333, 0.1727], ["C", 0.5, 1.0, 0.1727], ["C", 0.6667, 0.3333, 0.1727], ["C", 0.8333, 0.6667, 0.1727], ["C", 0.8333, 0.1667, 0.1727], ["Si", 1.0, 0.5, 0.2127], ["Si", 0.1667, 0.8333, 0.2127], ["Si", 0.0, 0.0, 0.2127], ["Si", 0.1667, 0.3333, 0.2127], ["Si", 0.3333, 0.6667, 0.2127], ["Si", 0.3333, 0.1667, 0.2127], ["Si", 0.5, 0.5, 0.2127], ["Si", 0.6667, 0.8333, 0.2127], ["Si", 0.5, 1.0, 0.2127], ["Si", 0.6667, 0.3333, 0.2127], ["Si", 0.8333, 0.6667, 0.2127], ["Si", 0.8333, 0.1667, 0.2127], ["C", 0.1667, 0.6667, 0.226], ["C", 0.3333, 0.0, 0.226], ["C", 0.1667, 0.1667, 0.226], ["C", 0.3333, 0.5, 0.226], ["C", 0.5, 0.8333, 0.226], ["C", 0.5, 0.3333, 0.226], ["C", 0.6667, 0.6667, 0.226], ["C", 0.8333, 0.0, 0.226], ["C", 0.6667, 0.1667, 0.226], ["C", 0.8333, 0.5, 0.226], ["C", 0.0, 0.8333, 0.226], ["C", 0.0, 0.3333, 0.226], ["H", 0.1667, 0.6667, 0.2486], ["H", 0.3333, 0.0, 0.2486], ["H", 0.1667, 0.1667, 0.2486], ["H", 0.3333, 0.5, 0.2486], ["H", 0.5, 0.8333, 0.2486], ["H", 0.5, 0.3333, 0.2486], ["H", 0.6667, 0.6667, 0.2486], ["H", 0.8333, 0.0, 0.2486], ["H", 0.6667, 0.1667, 0.2486], ["H", 0.8333, 0.5, 0.2486], ["H", 0.0, 0.8333, 0.2486], ["H", 0.0, 0.3333, 0.2486], ["O", 0.1804, 0.8398, 0.6149], ["Ge", 0.3778, 0.0176, 0.6987], ["O", 0.1828, 0.1072, 0.8778], ["O", 0.0049, 0.1453, 0.9253], ["O", 0.4829, 0.7125, 0.7393], ["O", 0.03, 0.8136, 0.8712], ["O", 0.1112, 0.6457, 0.8373], ["O", 0.6876, 0.3297, 0.6131], ["O", 0.3638, 0.2916, 0.7926], ["O", 0.5431, 0.2139, 0.8261], ["O", 0.976, 0.7177, 0.6956], ["O", 0.8095, 0.2489, 0.8895], ["O", 0.9491, 0.9606, 0.6826], ["Ca", 0.3886, 0.5099, 0.7912], ["O", 0.9147, 0.7463, 0.8154], ["Ge", 0.8499, 0.9906, 0.9449], ["O", 0.5233, 0.1745, 0.7124], ["O", 0.3468, 0.6969, 0.6137], ["Ca", 0.485, 0.2828, 0.7516], ["O", 0.6056, 0.5543, 0.7668], ["O", 0.1523, 0.329, 0.9671], ["Ge", 0.185, 0.6851, 0.9431], ["O", 0.4655, 0.1318, 0.9087], ["O", 0.4874, 0.987, 0.6134], ["Ge", 0.3712, 0.1465, 0.8073], ["Ge", 0.7958, 0.9897, 0.6829], ["Ca", 0.9758, 0.6448, 0.6445], ["Ge", 0.5615, 0.6072, 0.7355], ["O", 0.8322, 0.6778, 0.6151], ["O", 0.294, 0.3255, 0.9212], ["O", 0.4009, 0.5575, 0.6732], ["Ca", 0.0032, 0.4281, 0.8638], ["Ca", 0.813, 0.5491, 0.7781], ["O", 0.3507, 0.7226, 0.7992], ["Ca", 0.5638, 0.8518, 0.8341], ["O", 0.3438, 0.8759, 0.7207], ["O", 0.3856, 0.2875, 0.6699], ["Ge", 0.3393, 0.3914, 0.69], ["O", 0.3629, 0.0506, 0.7757], ["Ca", 0.2043, 0.5018, 0.6431], ["O", 0.497, 0.0115, 0.9646], ["Ge", 0.9834, 0.2632, 0.7967], ["O", 0.8332, 0.1423, 0.9651], ["Ca", 0.9396, 0.3345, 0.9336], ["O", 0.6865, 0.8552, 0.9666], ["O", 0.7832, 0.9872, 0.8615], ["Ge", 0.4261, 0.5415, 0.8623], ["Ca", 0.2946, 0.9677, 0.8724], ["O", 0.9804, 0.0165, 0.613], ["Ge", 0.7918, 0.5727, 0.7018], ["O", 0.9489, 0.2658, 0.761], ["Ca", 0.5494, 0.7285, 0.9273], ["O", 0.3235, 0.6679, 0.9635], ["O", 0.4264, 0.9962, 0.6632], ["Ge", 0.671, 0.1924, 0.8048], ["O", 0.8196, 0.6469, 0.9652], ["O", 0.233, 0.7178, 0.6602], ["O", 0.6351, 0.9868, 0.9176], ["O", 0.7002, 0.67, 0.7099], ["Ca", 0.917, 0.7194, 0.913], ["O", 0.0694, 0.5834, 0.9152], ["O", 0.621, 0.0159, 0.7967], ["O", 0.6835, 0.2973, 0.7752], ["Ge", 0.0378, 0.8978, 0.7058], ["Ca", 0.166, 0.1459, 0.6483], ["O", 0.807, 0.0838, 0.7131], ["Ca", 0.9938, 0.9965, 0.8468], ["O", 0.8577, 0.1164, 0.6543], ["O", 0.5194, 0.5077, 0.9644], ["O", 0.1591, 0.3183, 0.6149], ["O", 0.0193, 0.5066, 0.6149], ["Ca", 0.031, 0.1654, 0.7305], ["O", 0.7428, 0.5061, 0.668], ["Ge", 0.6652, 0.489, 0.9503], ["O", 0.6374, 0.8431, 0.6729], ["Ca", 0.6326, 0.6507, 0.6476], ["O", 0.537, 0.0088, 0.8636], ["O", 0.8058, 0.8516, 0.9207], ["O", 0.2101, 0.0127, 0.6912], ["O", 0.4539, 0.3917, 0.8719], ["Ge", 0.8312, 0.0558, 0.6198], ["Ca", 0.7616, 0.2489, 0.7331], ["Ge", 0.4778, 0.0024, 0.9279], ["O", 0.67, 0.3399, 0.9654], ["O", 0.1388, 0.4423, 0.8039], ["Ca", 0.5402, 0.2481, 0.6478], ["O", 0.0218, 0.5126, 0.9664], ["Ca", 0.1038, 0.8996, 0.7835], ["O", 0.4787, 0.6867, 0.8837], ["Ge", 0.6996, 0.0599, 0.8816], ["O", 0.6894, 0.8668, 0.6128], ["O", 0.0145, 0.1283, 0.8073], ["Ge", 0.1693, 0.2024, 0.9458], ["Ge", 0.9618, 0.6813, 0.8449], ["O", 0.4163, 0.4259, 0.725], ["O", 0.7875, 0.4724, 0.7303], ["O", 0.496, 0.5036, 0.6144], ["Ge", 0.2722, 0.2851, 0.8853], ["O", 0.0006, 0.0066, 0.9671], ["O", 0.2935, 0.1622, 0.9645], ["Ge", 0.1642, 0.6231, 0.8025], ["O", 0.0306, 0.946, 0.7402], ["O", 0.3233, 0.8311, 0.9198], ["Ca", 0.4407, 0.8861, 0.7639], ["O", 0.2283, 0.0115, 0.8265], ["Ge", 0.3359, 0.8521, 0.6348], ["Ca", 0.6329, 0.3294, 0.8792], ["O", 0.2273, 0.4102, 0.8679], ["O", 0.1503, 0.2994, 0.6911], ["O", 0.6959, 0.5065, 0.9151], ["O", 0.4994, 0.6071, 0.8299], ["O", 0.0687, 0.6639, 0.7784], ["O", 0.151, 0.8077, 0.964], ["Ca", 0.4197, 0.7544, 0.694], ["O", 0.8536, 0.284, 0.8189], ["O", 0.3319, 0.1584, 0.6148], ["O", 0.8422, 0.5139, 0.8597]]}, "definitions": "The barrier for holes is the channel's valence edge less the insulator's, and that for electrons is the insulator's conduction edge less the channel's. By our own rule, the glass's valence edge passes over one filled level for every 20 anions, which in oxides usually puts it 0.2 to 0.7 eV under the highest, and with nitrogen can put it further. Its conduction edge passes over up to as many empty levels that are spread over fewer than ten atoms.", "run_times": ["r²SCAN and HSE06 on the channel's crystal (8 atoms): 8 s on 16 vCPUs (Intel Xeon).", "melt, quench and vibrations of the glass with PET-MAD, 6 runs (115 atoms): 1,063 to 2,208 s each on 4 vCPUs (AMD EPYC, Intel Xeon).", "r²SCAN relaxation of the glass in the DFT code, 6 runs (115 atoms): 209 to 1,863 s each on 16 vCPUs (Intel Xeon).", "levels of the glass in the DFT code, once with HSE06 and twice with dielectric-dependent PBE0, 6 runs (115 atoms): 537 to 1,108 s each on 16 vCPUs (Intel Xeon).", "melt and quench of the insulator on the channel with PET-MAD, 10 runs (285 atoms): 539 to 1,440 s each on 16 vCPUs (AMD EPYC, Intel Xeon).", "r²SCAN relaxation of the stack in the DFT code, 10 runs (381 atoms): 251 to 680 s each on 16 vCPUs (Intel Xeon)."]}